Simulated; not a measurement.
{"reaction": "[Pd(OH)₅(H₂O)]⁻ + 2 H⁺ + 2 e⁻ ⇌ [Pd(OH)₃(H₂O)]⁻ + 2 H₂O", "what": "Reduction of Pd(IV) with only water's ligands, at a net charge of −1, to Pd(II), with a proton for each electron", "about": "An equilibrium in water at 25 °C and infinite dilution, of the sort that decides what wet etches, cleans and polishes dissolve and keep in solution. A complex here has one central atom, and is given in its lowest form found, with whatever number of bound waters that has. Ions and ligands are crossed to fill series, so many of these species would really precipitate, polymerise or react further, or form too slowly to be seen, and none of that is considered.", "series": ["Reduction of M(IV) with only water's ligands, at a net charge of −1, to M(II), with a proton for each electron", "Reduction of Pd(IV) with only water's ligands, at a net charge of q, to Pd(II), with a proton for each electron"], "method": {"solvent": "There are two models of the water, both inside a continuum. The fuller one gives each solute 12 explicit outer waters, beyond any that are bound to its centre. The other has no outer waters. The continuum has no hydrogen bonds, and hydrates small or highly charged ions too weakly, so without outer waters a reaction that neutralises charge is often too favourable by many powers of ten.", "structures": "The learned potential OrbMol-v2, with a cheap continuum and corrections from DFT, searched the number of bound waters, the donors, the protons' places, the shape and the conformation. The lowest forms were then relaxed in B3LYP-D4 by PySCF, in C-PCM water with SMD's radii, with def2-SVP on H to F, def2-TZVP on heavier atoms (less the main groups' f functions), and diffuse functions on N, chalcogens and halogens. They were ranked by their free energy in ωB97M-V, the main method, less 8 kJ/mol for each bound water, which is our estimate of its gain from outer waters. The lowest was given outer waters, as were any close second and any likely form with one or two more bound waters, which may last only among outer ones. The lowest of those was then taken, by that method and the potential's vibrations, or by DFT's own where those were in doubt. It's used in every method. The model with no outer waters uses the form from which that cluster was begun, which needn't be its own lowest. Except under its clusters, a species is described below as it is with no outer waters.", "outer_waters": "The learned potential searched about 250 arrangements of the outer waters on that form, and B3LYP-D4 relaxed the whole of the likeliest cluster in which the solute keeps its protons and ligands. Its vibrations are from one-sided differences of DFT's forces, less the potential's estimate of their anharmonic error. A solute X has the chemical potential of X(H₂O)₁₂, less that of (H₂O)₁₂ at a twelfth of the liquid's concentration. One minimum so stands for the liquid's many arrangements. Bound waters may come off as it relaxes, which leaves more than 12 outer ones, and those further ones are subtracted at water's own chemical potential. The solute's conformation isn't searched again among the waters, so it may keep an inner hydrogen bond that they would really open. A free ligand, or an ion with only water's ligands, usually has the mean of two or three independent searches. Any CCSD(T) value with outer waters is ωB97M-V's, plus what CCSD(T) changes in the reaction without them, in which each proton is for this counted as H₃O⁺ less H₂O. There is none if a species has another form among the waters.", "free_energies": "All methods share the terms for nuclear motion: a rigid rotor with B3LYP-D4's unscaled harmonic vibrations, from differences of its forces, with Grimme's free-rotor entropy for modes under about 100 cm⁻¹. Small imaginary wavenumbers, which waters' nearly free turns often give, count as real. The terms include the spin's multiplicity and the symmetry number, which for a complex and its clusters is that of its donors on the nearest ideal polyhedron, halved if it's chiral and its ligand isn't. A linear complex has the whole molecule's, if that is larger. Other forms, conformers and orbital degeneracy aren't counted. Solutes are at 1 mol/L, and water is the pure liquid.", "stand_ins": "So it searched again, with a closed-shell element standing in for the centre, for the forms and outer waters of [Pd(OH)₅(H₂O)]⁻, and for the forms and outer waters of [Pd(OH)₃(H₂O)]⁻. DFT relaxed both results with the real element, and the second was taken if it was clearly lower or a new form.", "energies": "Final energies are single points by PySCF, in the def2-TZVPD basis with density fitting, in SMD's continuum of water at 25 °C, with SMD18's radii for Br and I and at least 2 Å for each metal. Elements past Kr have def2's scalar-relativistic core potentials, and there is no other relativity, no spin–orbit coupling and no counterpoise correction. The second continuum is C-PCM, with 1.2 times the van der Waals radii (1.32 Å for H, and at least 2.4 Å for metals) and no surface tensions. The values in a vacuum are on the same structures. There most ions with two or more negative charges don't bind their last electrons, which only the basis holds in. CCSD(T) is a composite estimate of its basis limit in a vacuum, with ωB97M-V's solvation energy added: Hartree–Fock in quadruple zeta, MP2's correlation extrapolated from triple and quadruple zeta (both by PySCF), and Psi4's DLPNO-CCSD(T) less its local MP2 in triple zeta, with its normal cut-offs, but for a tight one on pairs and looser ones on triples. The bases are jun-cc-pV(n+d)Z for H, B to F and Al to Cl, cc-pwCVnZ for the d block, and aug-cc-pwCVnZ less its highest diffuse shell for the heavier p block, with core potentials from Cu on. The d block's outer cores and the heavier p block's d shells are correlated, and other cores are frozen. On 14 small reactions of ours, the local approximation was 0.014 eV (0.6% of their mean size) from canonical CCSD(T) on average, and at most 0.04 eV (3%), and bound every complex a little too weakly.", "water": "With outer waters, a water molecule's chemical potential is the step from (H₂O)₁₂ to (H₂O)₁₃, by the means of about 16 searches of each. Without them, it's that of one molecule in the continuum, at 55.34 mol/L.", "electrons": "The electron is at the standard hydrogen electrode, with H₂ gas at 1 bar calculated in the same method.", "properties": "Charges, spins and Wiberg's bond orders are of ωB97M-V's orbitals in SMD, in intrinsic atomic orbitals that are built on the free atoms' Hartree–Fock orbitals. The frontier levels are that calculation's too, where the lowest empty one is often a diffuse state, and the dipole is about the centre of mass.", "tests": "Of 464 species that were searched again with twice the starts, 13 came out over 14 kJ/mol lower with outer waters, which is 2.5 powers of ten in a constant, and 13 as much higher. The largest fall was 25 kJ/mol. Of 925 searches of outer waters on ions that had several, 1 ended over 25 kJ/mol above their middle one, or the lower of two. Such a stray is left out, but wouldn't be noticed in a complex with a ligand, which nearly always has only one. In 189 reactions with no outer waters, ωB97M-V/def2-QZVPPD was 2.9 kJ/mol from the main method on average (4.2% of their free energies' mean size). In 189 reactions with no outer waters, ωB97M-V by Psi4 was 0.9 kJ/mol from the main method on average (1.3% of their free energies' mean size).", "runs": "The runs below include those on rival forms, whose warnings needn't apply to the forms that are used."}, "results": [{"model": "with 12 outer waters", "equation": "[Pd(OH)₅(H₂O)]⁻ + 2 H⁺ + 2 e⁻ ⇌ [Pd(OH)₃(H₂O)]⁻ + 2 H₂O", "known_error": "Against 76 potentials that were measured, or follow from measured constants, ωB97M-V's values with 12 outer waters were 0.20 V off on average (34% of their mean size), with a mean error of +0.12. The other methods' average misses were: PBE0-D3(BJ) 0.19, r²SCAN-D4 0.31, CCSD(T) 0.08 (on 12). Between like-charged cases that differ only in the ion or the ligand, the 104 changes were off by 35% of their measured mean size, and 96% of the 83 of 0.2 V or more had the right sign. Within one oxidation state, the 46 changes were off by 14% of their measured mean size, and 100% of the 35 of 0.2 V or more had the right sign. The check of ωB97M-V, whose marks were 0.3 V, 50% and 85%, was passed. For the 6 with this case's charges, the mean error was +0.17, with a standard deviation of 0.39. For the 47 with only water's ligands, the mean error was +0.14, with a standard deviation of 0.27. Too few have this ion to give an error for those.", "scatter": "Independent searches of one solute's outer waters scatter by about 6 kJ/mol, which here is a standard deviation of about 0.02 in the value.", "standard potential against the hydrogen electrode, in V": {"ωB97M-V": 1.5, "PBE0-D3(BJ)": 1.45, "r²SCAN-D4": 1.0, "CCSD(T)": 1.43}, "agreement": "The 4 methods agree in sign, and span 0.50, or 33% of ωB97M-V's value. They share the structures and the model of the water, whose errors aren't in that spread."}, {"model": "with no outer waters", "equation": "[Pd(OH)₅(H₂O)]⁻ + 2 H⁺ + 2 e⁻ ⇌ [Pd(OH)₃(H₂O)]⁻ + 2 H₂O", "known_error": "Against 76 potentials that were measured, or follow from measured constants, ωB97M-V's values with no outer waters were 0.47 V off on average (83% of their mean size), with a mean error of +0.43. The other methods' average misses were: PBE0-D3(BJ) 0.36, r²SCAN-D4 0.27, LC-ωPBE-D3(BJ) 0.44, CCSD(T) 0.29 (on 12). Between like-charged cases that differ only in the ion or the ligand, the 104 changes were off by 29% of their measured mean size, and 99% of the 83 of 0.2 V or more had the right sign. Within one oxidation state, the 46 changes were off by 18% of their measured mean size, and 100% of the 35 of 0.2 V or more had the right sign. The check of ωB97M-V, whose marks were 0.3 V, 50% and 85%, was missed. For the 6 with this case's charges, the mean error was +0.29, with a standard deviation of 0.45. For the 47 with only water's ligands, the mean error was +0.43, with a standard deviation of 0.37. Too few have this ion to give an error for those.", "standard potential against the hydrogen electrode, in V": {"ωB97M-V": 1.54, "PBE0-D3(BJ)": 1.43, "r²SCAN-D4": 1.0, "LC-ωPBE-D3(BJ)": 1.59, "CCSD(T)": 1.46}, "agreement": "The 5 methods agree in sign, and span 0.59, or 38% of ωB97M-V's value. They share the structures and the model of the water, whose errors aren't in that spread.", "in_another_continuum": {"ωB97M-V in C-PCM": 1.49}}], "change_per_unit_of_pH_V": -0.059, "free_energy's_parts_kJ_per_mol, with H₂ as the reductant": {"ωB97M-V energy in a vacuum": -211.5, "ωB97M-V SMD solvation": -73.1, "B3LYP-D4 nuclear motion, with spin and symmetry": -12.1, "total with no outer waters": -296.7, "ωB97M-V change to the model with outer waters": 6.6, "total with 12 outer waters": -290.1}, "species": [{"species": "[Pd(OH)₅(H₂O)]⁻", "spin": "singlet", "spins_tried": ["singlet"], "coordination_number": 6, "shape": "octahedral", "opposite_each_other": ["H₂O and OH", "OH and OH", "OH and OH"], "bonds_to_the_centre": [{"donor": "OH", "B3LYP-D4_lengths_Å": [1.942, 1.997, 1.999, 2.002, 2.004], "ωB97M-V_bond_orders": [0.59, 0.44, 0.44, 0.43, 0.43]}, {"donor": "H₂O", "B3LYP-D4_lengths_Å": [2.124], "ωB97M-V_bond_orders": [0.21]}], "ωB97M-V_charges_e": {"Pd": 1.65, "OH, on average": -0.56, "H₂O": 0.16}, "most_positive_proton": {"on": "O", "ωB97M-V_charge_e": 0.437, "B3LYP-D4_bond_length_Å": 0.975}, "ωB97M-V_levels_eV": {"highest filled": -9.921, "lowest empty": -0.458}, "ωB97M-V_dipole_D": 5.24, "ωB97M-V_SMD_solvation_energy_kJ_per_mol": -343.5, "CCSD_T1_diagnostic": 0.0212, "B3LYP-D4_zero_point_energy_kJ_per_mol": 238.4, "symmetry_number": 4, "searched": {"relaxations by the learned potential": 528, "constitutions ranked by DFT": 14, "forms that DFT began to relax": 17}, "B3LYP-D4_harmonic_wavenumbers_cm⁻¹": "131 140 153 164 180 199 201 209 220 228 233 240 247 262 294 361 500 506 509 512 579 629 711 875 895 908 923 985 1588 3699 3732 3763 3767 3769 3770 3777", "B3LYP-D4_atoms_Å": "Pd 0.000 0.000 0.000; O -1.750 -0.299 -0.920; O -0.848 -0.734 1.660; O 0.598 -1.755 -0.577; O -0.600 1.950 0.593; O 1.704 0.276 1.013; O 0.771 0.818 -1.651; H -1.620 0.074 -1.807; H -0.117 -0.857 2.286; H -0.187 -2.115 -1.026; H -1.237 1.863 1.326; H 0.179 2.384 0.987; H 2.360 0.506 0.335; H 1.164 0.076 -2.138", "its_clusters_with_outer_waters": [{"hydrogen_bonds_given_to_the_outer_waters": 6, "hydrogen_bonds_taken_from_them": 9, "ωB97M-V_charge_on_them_e": -0.43, "B3LYP-D4_bonds_to_the_centre_Å": {"OH": [1.953, 2.0, 2.005, 2.01, 2.013], "H₂O": [2.092]}, "ωB97M-V_chemical_potential_less_that_with_no_outer_waters_kJ_per_mol": -30.3}, {"hydrogen_bonds_given_to_the_outer_waters": 6, "hydrogen_bonds_taken_from_them": 8, "ωB97M-V_charge_on_them_e": -0.38, "B3LYP-D4_bonds_to_the_centre_Å": {"OH": [1.958, 1.997, 2.003, 2.008, 2.017], "H₂O": [2.094]}, "ωB97M-V_chemical_potential_less_that_with_no_outer_waters_kJ_per_mol": -31.7}, {"hydrogen_bonds_given_to_the_outer_waters": 6, "hydrogen_bonds_taken_from_them": 10, "ωB97M-V_charge_on_them_e": -0.47, "B3LYP-D4_bonds_to_the_centre_Å": {"OH": [1.961, 2.004, 2.006, 2.01, 2.012], "H₂O": [2.085]}, "ωB97M-V_chemical_potential_less_that_with_no_outer_waters_kJ_per_mol": -31.0}], "the_first_cluster's_B3LYP-D4_atoms_Å": "Pd 0.000 0.000 0.000; O -1.649 -0.645 -0.928; O -0.473 -1.058 1.636; O 1.067 -1.491 -0.674; O -1.083 1.660 0.671; O 1.622 0.671 0.985; O 0.476 1.092 -1.619; H -1.493 -1.574 -1.190; H 0.373 -1.431 1.952; H 0.459 -2.244 -0.828; H -1.945 1.424 1.125; H -0.545 2.100 1.387; H 2.257 0.997 0.315; H 0.387 0.487 -2.372; O -2.971 0.903 -2.695; H -2.505 1.764 -2.615; H -2.446 0.308 -2.096; O 3.146 1.516 -1.361; H 2.178 1.458 -1.566; H 3.451 0.593 -1.511; O -5.424 0.481 -1.585; H -4.566 0.742 -2.014; H -5.784 1.304 -1.221; O 3.565 -1.255 -1.623; H 3.573 -1.548 -2.546; H 2.627 -1.384 -1.319; O -2.244 -3.057 1.375; H -3.060 -2.588 1.123; H -1.584 -2.317 1.499; O 2.338 -1.435 2.463; H 2.194 -0.610 1.923; H 2.402 -1.125 3.379; O 0.516 2.398 2.711; H 1.102 1.801 2.175; H -0.013 1.776 3.262; O -0.977 -3.418 -1.020; H -1.242 -4.168 -1.572; H -1.500 -3.479 -0.181; O -3.968 -0.893 0.377; H -3.088 -0.799 -0.089; H -4.608 -0.497 -0.257; O -1.202 0.429 3.771; H -0.900 -0.140 3.013; H -2.047 0.779 3.428; O -1.224 3.076 -2.284; H -1.468 3.540 -1.470; H -0.579 2.375 -1.989; O -3.333 1.127 2.000; H -3.686 0.363 1.462; H -3.991 1.834 1.926"}, {"species": "[Pd(OH)₃(H₂O)]⁻", "spin": "singlet", "spins_tried": ["singlet"], "coordination_number": 4, "shape": "square planar", "opposite_each_other": ["H₂O and OH", "OH and OH"], "bonds_to_the_centre": [{"donor": "OH", "B3LYP-D4_lengths_Å": [1.993, 2.025, 2.026], "ωB97M-V_bond_orders": [0.48, 0.4, 0.4]}, {"donor": "H₂O", "B3LYP-D4_lengths_Å": [2.133], "ωB97M-V_bond_orders": [0.21]}], "ωB97M-V_charges_e": {"Pd": 0.93, "OH, on average": -0.69, "H₂O": 0.14}, "most_positive_proton": {"on": "O", "ωB97M-V_charge_e": 0.437, "B3LYP-D4_bond_length_Å": 0.972}, "ωB97M-V_levels_eV": {"highest filled": -8.531, "lowest empty": 0.798}, "ωB97M-V_dipole_D": 6.03, "ωB97M-V_SMD_solvation_energy_kJ_per_mol": -355.0, "CCSD_T1_diagnostic": 0.0213, "B3LYP-D4_zero_point_energy_kJ_per_mol": 164.1, "symmetry_number": 2, "searched": {"relaxations by the learned potential": 528, "constitutions ranked by DFT": 8, "forms that DFT began to relax": 12}, "B3LYP-D4_harmonic_wavenumbers_cm⁻¹": "68 93 143 148 159 183 204 206 234 352 464 472 509 525 669 787 825 912 1578 3735 3783 3792 3795 3809", "B3LYP-D4_atoms_Å": "Pd 0.000 0.000 0.000; O 1.376 -1.395 -0.362; O -1.440 -1.230 -0.720; O 1.336 1.333 0.734; O -1.517 1.463 0.326; H 2.243 -1.013 -0.158; H -1.009 -2.054 -0.990; H 2.140 0.865 1.003; H -2.368 1.063 0.573; H -1.287 2.057 1.060", "its_clusters_with_outer_waters": [{"hydrogen_bonds_given_to_the_outer_waters": 5, "hydrogen_bonds_taken_from_them": 6, "ωB97M-V_charge_on_them_e": -0.41, "B3LYP-D4_bonds_to_the_centre_Å": {"OH": [2.008, 2.019, 2.044], "H₂O": [2.098]}, "ωB97M-V_chemical_potential_less_that_with_no_outer_waters_kJ_per_mol": -43.0}, {"hydrogen_bonds_given_to_the_outer_waters": 4, "hydrogen_bonds_taken_from_them": 6, "ωB97M-V_charge_on_them_e": -0.42, "B3LYP-D4_bonds_to_the_centre_Å": {"OH": [2.008, 2.03, 2.034], "H₂O": [2.094]}, "ωB97M-V_chemical_potential_less_that_with_no_outer_waters_kJ_per_mol": -46.7}, {"hydrogen_bonds_given_to_the_outer_waters": 4, "hydrogen_bonds_taken_from_them": 7, "ωB97M-V_charge_on_them_e": -0.45, "B3LYP-D4_bonds_to_the_centre_Å": {"OH": [2.007, 2.03, 2.038], "H₂O": [2.098]}, "ωB97M-V_chemical_potential_less_that_with_no_outer_waters_kJ_per_mol": -37.7}], "the_first_cluster's_B3LYP-D4_atoms_Å": "Pd 0.000 0.000 0.000; O 0.715 -1.846 -0.335; O -1.324 -0.266 -1.533; O 1.262 0.312 1.545; O -0.741 1.945 0.264; H 1.409 -2.045 0.314; H -1.554 -1.210 -1.557; H 2.029 -0.289 1.462; H -1.634 1.984 -0.159; H -0.916 2.126 1.233; O -0.304 -0.086 3.577; H 0.192 -0.264 4.389; H 0.377 -0.001 2.829; O -2.778 -3.495 1.477; H -2.355 -4.205 1.983; H -2.272 -3.453 0.624; O 0.131 0.319 -3.665; H -0.351 0.038 -4.456; H -0.474 0.097 -2.892; O -2.790 -1.121 2.900; H -2.724 -1.956 2.380; H -1.870 -0.863 3.133; O -3.836 1.202 1.889; H -3.675 1.248 0.923; H -3.516 0.309 2.167; O 3.352 -1.566 1.055; H 4.094 -1.647 1.672; H 3.737 -1.202 0.219; O 4.142 -0.504 -1.351; H 3.394 -0.840 -1.917; H 4.944 -0.884 -1.738; O 1.695 2.818 2.358; H 0.796 3.087 2.600; H 1.577 1.885 2.021; O 1.999 -1.515 -2.662; H 1.426 -0.862 -3.124; H 1.511 -1.689 -1.808; O -1.424 -3.231 -0.856; H -1.215 -4.025 -1.369; H -0.540 -2.806 -0.625; O -1.457 2.314 2.819; H -2.371 2.027 2.581; H -1.059 1.516 3.238; O -3.168 1.408 -0.847; H -2.563 0.683 -1.218; H -3.575 1.855 -1.604"}], "run_times": ["a search by a learned potential (OrbMol-v2, with a cheap continuum), with single points by B3LYP-D4 in C-PCM water in PySCF, 3 runs (3 to 14 atoms): 18 to 125 s each on 8 vCPUs (AMD EPYC).", "relaxation of the likeliest forms by B3LYP-D4 in C-PCM water, in PySCF, 3 runs (14 atoms): 213 to 574 s each on 8 vCPUs (AMD EPYC).", "a search by a learned potential (OrbMol-v2, with a cheap continuum), with single points and forces by B3LYP-D4 in C-PCM water in PySCF, 2 runs (10 to 14 atoms): 108 to 163 s each on 8 vCPUs (AMD EPYC).", "a search by a learned potential (OrbMol-v2, with a cheap continuum and a closed-shell stand-in for the centre), with single points by B3LYP-D4 in C-PCM water in PySCF, 2 runs (7 to 11 atoms): 49 to 85 s each on 8 vCPUs (AMD EPYC).", "relaxation of the likeliest forms by B3LYP-D4 in C-PCM water, in PySCF, 5 runs (3 to 11 atoms): 17 to 379 s each on 4 vCPUs (AMD EPYC).", "a search by a learned potential (OrbMol-v2, with a cheap continuum and a closed-shell stand-in for the centre), with single points and forces by B3LYP-D4 in C-PCM water in PySCF, 2 runs (10 to 14 atoms): 111 to 197 s each on 8 vCPUs (AMD EPYC).", "vibrations by B3LYP-D4 in C-PCM water, in PySCF, 3 runs (2 to 10 atoms): 5 to 190 s each on 4 vCPUs (AMD EPYC).", "def2-TZVPD single points in PySCF, in four functionals in SMD water, and in ωB97M-V also in C-PCM and a vacuum, 11 runs (2 to 14 atoms): 5 to 340 s each on 4 vCPUs (AMD EPYC, Intel Xeon).", "vibrations by B3LYP-D4 in C-PCM water, in PySCF (14 atoms): 149 s on 16 vCPUs (AMD EPYC).", "a search of outer waters by a learned potential (OrbMol-v2, with a cheap continuum), 6 runs (46 to 50 atoms): 392 to 1,136 s each on 32 vCPUs (AMD EPYC, Intel Xeon).", "relaxation with outer waters by B3LYP-D4 in C-PCM water, in PySCF, 12 runs (46 to 50 atoms): 396 to 1,144 s each on 16 vCPUs (AMD EPYC, Intel Xeon).", "a search of outer waters by a learned potential (OrbMol-v2, with a cheap continuum), with a closed-shell stand-in for the centre, 6 runs (46 to 50 atoms): 886 to 1,537 s each on 32 vCPUs (AMD EPYC).", "vibrations with outer waters by B3LYP-D4 in C-PCM water, in PySCF, 9 runs (46 to 50 atoms): 1,342 to 3,339 s each on 32 vCPUs (AMD EPYC, Intel Xeon).", "def2-TZVPD single points in PySCF, in three functionals in SMD water, 6 runs (46 to 50 atoms): 791 to 2,143 s each on 16 vCPUs (AMD EPYC, Intel Xeon).", "relaxation by B3LYP-D4 in C-PCM water, in PySCF (2 atoms): 17 s on 4 vCPUs (AMD EPYC)."]}